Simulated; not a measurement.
{"formula": "MgSiO3", "space_group": "Pbca", "property": "point defect", "of": {"defect": "F on O's site", "site": ["O", "8c", 0.1882, 0.5674, 0.9827]}, "method": {"name": "r²SCAN supercell at one k-point, searched from several starting structures in PBEsol, corrected for its size, and set against HSE06's band edges", "program": "VASP 6.6.1, with our DFT code for the band edges and the permittivity, and pydefect 0.10.1 for the correction", "known_error": "Twenty donors' levels were 0.15 eV from measured ones on average, but the seven deeper than 0.1 eV were 0.4 off and the worst 1.4; formation energies were 0.5 eV off for Schottky and Frenkel pairs, nearly all in halides, and a like calculation of neutral oxygen vacancies was 0.8 eV off."}, "notes": ["Charges from +1 to −1 were calculated, in a supercell of 160 atoms whose images lie 10.2 Å apart. There, at one mean-value k-point, away from Γ, VASP relaxed ten defect structures with PBEsol, and then, with r²SCAN, the best at each charge that the defect held. A relaxation stops, often at its first step in the second functional, once it is predicted to gain under 4 meV more in the first or 8 meV in the second, and that gain is counted. One that runs out of steps may have up to 50 meV left. The size correction (after Kumagai and Oba) uses a static permittivity of 6.5 to 7.3 by axis. Of three sites it is on the one that is lowest at a charge of +1, by 0.12 and 0.94 eV in PBEsol. Its other charges were started only there, and on another site its levels may differ. Of the six sites that O has, only three were calculated.", "The remaining notes are on the crystal's structure and ground state.", "The gap in r²SCAN is typically 20 to 30% too narrow, by our tests."], "caution": "Some of these results are doubtful; see the notes after them.", "structure": {"cell": {"a": 5.174, "b": 18.238, "c": 8.811}, "sites": [["Mg", "8c", 0.1359, 0.1241, 0.1543], ["Mg", "8c", 0.143, 0.1232, 0.5128], ["Si", "8c", 0.0497, 0.7284, 0.6582], ["Si", "8c", 0.2004, 0.0265, 0.8373], ["O", "8c", 0.0327, 0.6833, 0.1596], ["O", "8c", 0.0412, 0.6889, 0.4973], ["O", "8c", 0.1062, 0.5525, 0.6939], ["O", "8c", 0.1674, 0.1969, 0.7213], ["O", "8c", 0.1882, 0.5674, 0.9827], ["O", "8c", 0.1987, 0.5623, 0.3402]], "relaxed_in": "r²SCAN", "starting_structure": "a measured one from the Crystallography Open Database"}, "values": {"host_band_gap_eV": 6.76, "stable_charges": [1, -1], "transition_levels": [{"charges": "+1/-1", "above_valence_band_eV": 5.62, "below_conduction_band_eV": 1.14}], "formation_energy_with_fermi_level_at_valence_band_top_eV": {"+1": -2.85, "0": 2.92, "-1": 8.39}, "formation_energy_with_fermi_level_in_mid_gap_eV": 0.54, "growth_for_these_energies": {"favours_the_defect": "most", "chemical_potentials_from_elements_at_0_K_eV": {"F": -4.96, "O": -4.54}, "in_equilibrium_with": ["elemental Si", "solid Mg₅Si₂O₈F₂ from the Materials Project", "solid Mg₇Si₈O₂₂F₂ from the Materials Project"]}, "capture_of_a_carrier": {"charge_before": -1, "captures": "hole", "zero_phonon_line_eV": 5.47, "relaxation_energy_eV": 1.96, "mean_phonon_energy_meV": 77, "huang_rhys_factor": 25.5, "classical_barrier_to_nonradiative_capture_eV": 1.57, "emission_peak_if_radiative_eV": 3.51, "emission_width_at_300_K_eV": 0.96}}, "ground_state": {"method": "r²SCAN", "program": "our DFT code", "energy_above_hull_meV_per_atom": 0, "magnetic_order": "none"}, "notes_on_the_results": {"notes": ["Aligned by the mean electrostatic potential, HSE06's valence-band top lies 0.87 eV below r²SCAN's, and its conduction-band bottom 0.22 eV above r²SCAN's, whose gap is 5.67 eV with the supercell's settings. Unless it is said below, a deep level stays put while those edges move, so its depth changes by that edge's shift.", "The level (+1/−1) takes more than one electron at once (negative U), and there the charge 0 lies 0.15 eV higher.", "At a charge of +1, it has 1 Si at 1.67 Å and 2 Mg at 2.18 to 2.28 Å, where O had 1 Si at 1.59 Å and 2 Mg at 1.99 to 2.05 Å. At a charge of −1, it has 1 Si at 1.95 Å, 2 Mg at 2.00 to 2.22 Å and 1 O at 2.26 Å, where O had 1 Si at 1.59 Å and 2 Mg at 1.99 to 2.05 Å, and lies 0.4 Å off the site, and one O atom has moved 0.9 Å towards the defect's site.", "At a charge of −1 the defect can capture a hole from the valence-band top, which frees 5.47 eV. The atoms then move, by 2.5 amu^½ Å in mass-weighted distance, and give 1.96 eV to phonons, so the emission peaks at 3.51 eV. Of that relaxation, 0.30 eV is the correction for the cell's size, mostly for the ions' polarisation beyond it. The motion and its forces are only those within the cell. By the forces that set off that motion, the phonons' mean energy is 77 meV, and so the Huang–Rhys factor is 25. That makes the band 0.92 eV wide at half its height in the cold, and 0.96 eV at 300 K. The two states' parabolas cross 1.6 eV up, which is the classical barrier to capture without light. Any error in HSE06's gap passes into these energies. This capture is at the level (0/−1), 5.47 eV above the valence-band top and 1.29 eV below the conduction-band bottom. That isn't among the levels above, since the state at a charge of 0 misses being stable by 0.15 eV where it comes nearest. In that state, with one unpaired electron and 72% of the atoms' spin on one Si and two O, it has 1 Si at 1.77 Å and 2 Mg at 2.07 to 2.34 Å, where O had 1 Si at 1.59 Å and 2 Mg at 1.99 to 2.05 Å, and lies 0.4 Å off the site, and one O atom has moved 0.7 Å towards the defect's site. Stiff modes rule the phonons' mean energy, so the Huang–Rhys factor is a lower bound. The hole is taken from its band's edge, though by this method it first traps itself in this crystal, by 1.08 eV, which would lower the zero-phonon line by as much. In our tests in GaN, this method's emission peaks were 0.15 to 0.9 eV too low.", "F₂ and O₂ are taken as no richer than at 1000 K and 1 bar, and all else is at 0 K. With the Fermi level less than 2.85 eV above the valence-band top its energy is below zero, so it would form until it had pushed the Fermi level back.", "Only the nearest neighbours are listed, so longer bonds may be left out. HSE06 often makes so wide a gap too narrow, by a few tenths of an eV or, in the widest, by over 2 eV, so levels may lie further from one edge or both than is given, and one just inside the true gap may be missed. The edges' error also passes into the formation energies of charged states, and of those with a shallow or localised carrier.", "Another form of this crystal is 1 meV per atom lower, so this one may be unstable to a distortion that this supercell can't hold."]}, "run_times": {"this_property": ["Our DFT code, r²SCAN single point (80 atoms, 12 k-points): 13 s on 16 vCPUs (AMD EPYC).", "Our DFT code, HSE06 single point (80 atoms, 8 k-points): 2.8 min on 32 vCPUs (AMD EPYC).", "Our DFT code, r²SCAN single point with band energies (80 atoms, 24 k-points, bands at 4 k-points): 19 s on 16 vCPUs (AMD EPYC).", "Our DFT code, r²SCAN DFPT Γ-point phonons, permittivity and Born charges with their ground state (80 atoms, 12 k-points, further k-points of its own for the field's response): 6.1 min on 16 vCPUs (AMD EPYC).", "pydefect, finite-size charge corrections, 10 runs: 2 to 4 s each on 4 vCPUs, summing to 23 s.", "Its runs, timed or not, include those on the perfect crystal, and any on an element, but not those behind its hull of competing phases."]}}